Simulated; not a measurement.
{"formula": "NbVB", "space_group": "I4/mmm", "property": "electric field gradients and quadrupole couplings", "method": {"name": "r²SCAN", "program": "dft", "known_error": "In our tests on 74 crystals, 83 quadrupole couplings of various elements lay typically 10% from the measured ones, and within 25% four times in five, though small ones can be far off."}, "notes": ["The gradients are for atoms at rest. Vzz is the tensor's principal value of largest size. A coupling is the size of eQVzz/h, for the isotope's tabulated quadrupole moment Q (Stone, IAEA, INDC(NDS)-0833, 2021)."], "caution": "Some of these results are doubtful; see the notes after them.", "structure": {"cell": {"a": 3.319, "c": 13.124}, "sites": [["Nb", "4e", 0, 0, 0.1794], ["V", "4c", 0, 0.5, 0], ["B", "4e", 0, 0, 0.3708]], "relaxed_in": "r²SCAN", "starting_structure": "a calculated one from the Alexandria database"}, "values": {"sites": {"Nb": {"Vzz_1e21_V_per_m2": -3.92, "asymmetry": 0.0, "isotope": "93Nb", "quadrupole_coupling_size_MHz": 30.3, "highest_NQR_line_MHz": 5.05}, "V": {"Vzz_1e21_V_per_m2": -3.04, "asymmetry": 0.66, "isotope": "51V", "quadrupole_coupling_size_MHz": 3.82, "highest_NQR_line_MHz": 0.781}, "B": {"Vzz_1e21_V_per_m2": -0.24, "asymmetry": 0.0, "Vzz_axis": "along c (towards a neighbouring Nb)", "isotope": "11B", "quadrupole_coupling_size_MHz": 0.235, "highest_NQR_line_MHz": 0.117}}}, "ground_state": {"method": "r²SCAN", "program": "dft", "energy_above_hull_meV_per_atom": 36, "magnetic_order": "none"}, "notes_on_the_results": {"notes": ["By Löwdin's projections, B's p orbital along the axis of Vzz holds 0.98 electrons, and the two across it 0.90 each on average. These counts move charge from anions to cations, so they compare only between sites with like neighbours, and to about 0.03 electron. In our tests an imbalance of under 0.2 electron followed the gradient poorly.", "At Nb and V, a coarser mesh of k-points may change the gradient by up to a quarter, or by 0.04 × 10²¹ V/m² where it is small."]}, "run_times": {"this_property": ["r²SCAN single point with electric field gradients (6 atoms, 6,561 k-points): 9 s on 16 vCPUs (AMD EPYC).", "r²SCAN single point with electric field gradients (6 atoms, 2,700 k-points): 14 s on 4 vCPUs (AMD EPYC).", "r²SCAN single point (6 atoms, 1,125 k-points): 9 s on 4 vCPUs (AMD EPYC).", "Together these used 3.9 vCPU-minutes."]}}